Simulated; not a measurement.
{"formula": "NaOsO3", "space_group": "Pnma", "property": "the elastic constants, and the bulk, shear and Young's moduli, in a hybrid", "method": {"name": "small strains in a hybrid, starting from the crystal as relaxed in r²SCAN0", "program": "dft", "run_in": "r²SCAN0", "as_run": ["The DFT code strained the relaxed crystal in r²SCAN0. Its stresses aren't corrected for its coarse k-mesh, since we make no such correction for a magnetic insulator."], "in_general": "The crystal is strained slightly along each independent direction, in the hybrid that relaxed it and its own magnetic order. Each cell's atoms are relaxed on a coarse k-mesh, and r²SCAN's change of stress on a fine one corrects for that, except in a magnetic or correlated insulator, or where a strain nearly closes r²SCAN's gap. The moduli are Hill's means at 0 K. The DFT code relaxes the crystal and each strained cell's atoms, and gives the stresses. Our own scripts combine them and fit the constants."}, "notes": ["The DFT code strained the relaxed crystal in r²SCAN0. Its stresses aren't corrected for its coarse k-mesh, since we make no such correction for a magnetic insulator."], "values": {"bulk_modulus_in_GPa": 181, "shear_modulus_in_GPa": 110, "Young's_modulus_in_GPa": 275}, "structure": {"cell": {"a": 5.343, "b": 7.52, "c": 5.287}, "sites": [["Na", "4c", 0.0363, 0.25, 0.4918], ["Os", "4a", 0, 0, 0], ["O", "4c", 0.4858, 0.25, 0.5784], ["O", "8d", 0.2097, 0.54, 0.7083]], "relaxed_in": "r²SCAN0", "starting_structure": "a calculated one from the Materials Project"}, "notes_on_the_results": {"notes": ["Elastic constants in GPa (atoms relaxed under strains of about 1%, x along a and y in the plane of a and b): C₁₁ = 328, C₁₂ = 80.6, C₁₃ = 159, C₂₂ = 409, C₂₃ = 61.1, C₃₃ = 296, C₄₄ = 82.6, C₅₅ = 171, C₆₆ = 88.6.", "A polycrystal, by Hill's mean: bulk modulus 181 GPa, shear modulus 110 GPa, Young's modulus 275 GPa, Poisson's ratio 0.25."]}, "run_times": {"this_calculation": ["r²SCAN0 relaxation in a fixed cell for the elastic constants, 7 runs (20 atoms, 32 k-points, spin-polarised): from 52 s (2 steps) to 87 s (4 steps) on 16 vCPUs (AMD EPYC), summing to 8.9 min."]}}